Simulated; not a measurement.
{"formula": "C7H13NO8", "space_group": "P2_1", "property": "electric field gradients and quadrupole couplings", "method": {"name": "r²SCAN+rVV10", "program": "dft", "known_error": "In our tests on 74 crystals, 83 quadrupole couplings of various elements lay typically 10% from the measured ones, and within 25% four times in five, though small ones can be far off."}, "notes": ["The gradients are for atoms at rest. Vzz is the tensor's principal value of largest size. A coupling is the size of eQVzz/h, for the isotope's tabulated quadrupole moment Q (Stone, IAEA, INDC(NDS)-0833, 2021). A site's number counts its element's sites in the structure's order.", "Our tests had no ²H, and no ¹⁴N in a molecule. Where water or a CH₃, NH₃ or NH₄ group turns, a measured coupling is an average, and can be far smaller.", "The remaining notes are on the crystal's structure and ground state.", "The gap in r²SCAN+rVV10 is typically 20 to 30% too narrow, by our tests."], "caution": "Some of these results are doubtful; see the notes after them.", "structure": {"cell": {"a": 4.975, "b": 13.384, "c": 7.439, "beta": 99.38}, "sites": [["C", "2a", 0.0346, 0, 0.0768], ["C", "2a", 0.0803, 0.0776, 0.9355], ["C", "2a", 0.1192, 0.0296, 0.7565], ["C", "2a", 0.2757, 0.3154, 0.7104], ["C", "2a", 0.3327, 0.2265, 0.4317], ["C", "2a", 0.3457, 0.3308, 0.5208], ["C", "2a", 0.4329, 0.234, 0.2509], ["H", "2a", 0.0247, 0.0359, 0.2075], ["H", "2a", 0.0938, 0.7142, 0.1578], ["H", "2a", 0.1568, 0.4608, 0.9681], ["H", "2a", 0.1179, 0.2034, 0.4059], ["H", "2a", 0.1996, 0.9457, 0.0962], ["H", "2a", 0.2277, 0.6653, -0.0181], ["H", "2a", 0.1879, 0.3775, 0.4439], ["H", "2a", 0.2627, 0.1213, 0.9844], ["H", "2a", 0.2492, 0.8446, 0.4062], ["H", "2a", 0.3062, 0.6186, 0.1943], ["H", "2a", 0.3656, 0.9448, 0.6543], ["H", "2a", 0.3694, 0.3019, 0.0104], ["H", "2a", 0.3737, 0.6288, 0.5156], ["O", "2a", 0.0475, 0.5357, 0.3822], ["O", "2a", 0.0295, 0.2976, 0.7171], ["O", "2a", 0.2881, 0.2929, 0.1353], ["O", "2a", 0.3497, 0.9798, 0.7729], ["O", "2a", 0.3666, 0.6858, 0.7762], ["O", "2a", 0.4038, 0.8796, 0.4814], ["O", "2a", 0.4647, 0.3162, 0.8455], ["O", "2a", 0.5117, 0.6576, 0.4528], ["N", "2a", 0.1528, 0.6479, 0.1]], "relaxed_in": "r²SCAN+rVV10", "starting_structure": "a measured one from the Crystallography Open Database"}, "values": {"sites": {"C1": {"Vzz_1e21_V_per_m2": 1.65, "asymmetry": 0.34}, "C2": {"Vzz_1e21_V_per_m2": 3.23, "asymmetry": 0.23}, "C3": {"Vzz_1e21_V_per_m2": 3.73, "asymmetry": 0.74}, "C4": {"Vzz_1e21_V_per_m2": 4.03, "asymmetry": 0.4}, "C5": {"Vzz_1e21_V_per_m2": 3.03, "asymmetry": 0.42}, "C6": {"Vzz_1e21_V_per_m2": 3.48, "asymmetry": 0.45}, "C7": {"Vzz_1e21_V_per_m2": 4.01, "asymmetry": 0.65}, "H1": {"Vzz_1e21_V_per_m2": 2.76, "asymmetry": 0.05, "isotope": "2H", "quadrupole_coupling_size_MHz": 0.19, "highest_NQR_line_MHz": 0.145}, "H2": {"Vzz_1e21_V_per_m2": 2.15, "asymmetry": 0.05, "isotope": "2H", "quadrupole_coupling_size_MHz": 0.149, "highest_NQR_line_MHz": 0.113}, "H3": {"Vzz_1e21_V_per_m2": 2.77, "asymmetry": 0.05, "isotope": "2H", "quadrupole_coupling_size_MHz": 0.191, "highest_NQR_line_MHz": 0.146}, "H4": {"Vzz_1e21_V_per_m2": 2.53, "asymmetry": 0.05, "isotope": "2H", "quadrupole_coupling_size_MHz": 0.175, "highest_NQR_line_MHz": 0.133}, "H5": {"Vzz_1e21_V_per_m2": 2.71, "asymmetry": 0.04, "isotope": "2H", "quadrupole_coupling_size_MHz": 0.188, "highest_NQR_line_MHz": 0.142}, "H6": {"Vzz_1e21_V_per_m2": 2.58, "asymmetry": 0.05, "isotope": "2H", "quadrupole_coupling_size_MHz": 0.178, "highest_NQR_line_MHz": 0.136}, "H7": {"Vzz_1e21_V_per_m2": 2.64, "asymmetry": 0.08, "isotope": "2H", "quadrupole_coupling_size_MHz": 0.182, "highest_NQR_line_MHz": 0.14}, "H8": {"Vzz_1e21_V_per_m2": 2.69, "asymmetry": 0.06, "isotope": "2H", "quadrupole_coupling_size_MHz": 0.186, "highest_NQR_line_MHz": 0.142}, "H9": {"Vzz_1e21_V_per_m2": 2.94, "asymmetry": 0.19, "isotope": "2H", "quadrupole_coupling_size_MHz": 0.203, "highest_NQR_line_MHz": 0.162}, "H10": {"Vzz_1e21_V_per_m2": 3.06, "asymmetry": 0.06, "isotope": "2H", "quadrupole_coupling_size_MHz": 0.211, "highest_NQR_line_MHz": 0.162}, "H11": {"Vzz_1e21_V_per_m2": 2.31, "asymmetry": 0.17, "isotope": "2H", "quadrupole_coupling_size_MHz": 0.16, "highest_NQR_line_MHz": 0.127}, "H12": {"Vzz_1e21_V_per_m2": 1.0, "asymmetry": 0.23, "isotope": "2H", "quadrupole_coupling_size_MHz": 0.069, "highest_NQR_line_MHz": 0.056}, "H13": {"Vzz_1e21_V_per_m2": 3.91, "asymmetry": 0.14, "isotope": "2H", "quadrupole_coupling_size_MHz": 0.27, "highest_NQR_line_MHz": 0.212}, "O1": {"Vzz_1e21_V_per_m2": -14.7, "asymmetry": 0.06, "isotope": "17O", "quadrupole_coupling_size_MHz": 9.07, "highest_NQR_line_MHz": 2.72}, "O2": {"Vzz_1e21_V_per_m2": -12.2, "asymmetry": 0.66, "isotope": "17O", "quadrupole_coupling_size_MHz": 7.55, "highest_NQR_line_MHz": 2.11}, "O3": {"Vzz_1e21_V_per_m2": 11.6, "asymmetry": 0.19, "isotope": "17O", "quadrupole_coupling_size_MHz": 7.18, "highest_NQR_line_MHz": 2.14}, "O4": {"Vzz_1e21_V_per_m2": 12.5, "asymmetry": 0.24, "isotope": "17O", "quadrupole_coupling_size_MHz": 7.72, "highest_NQR_line_MHz": 2.29}, "O5": {"Vzz_1e21_V_per_m2": -13.2, "asymmetry": 0.27, "isotope": "17O", "quadrupole_coupling_size_MHz": 8.15, "highest_NQR_line_MHz": 2.41}, "O6": {"Vzz_1e21_V_per_m2": -16.1, "asymmetry": 0.93, "isotope": "17O", "quadrupole_coupling_size_MHz": 9.96, "highest_NQR_line_MHz": 2.66}, "O7": {"Vzz_1e21_V_per_m2": -10.8, "asymmetry": 0.76, "isotope": "17O", "quadrupole_coupling_size_MHz": 6.71, "highest_NQR_line_MHz": 1.85}, "O8": {"Vzz_1e21_V_per_m2": -17.1, "asymmetry": 0.94, "isotope": "17O", "quadrupole_coupling_size_MHz": 10.6, "highest_NQR_line_MHz": 2.83}, "N": {"Vzz_1e21_V_per_m2": 2.8, "asymmetry": 0.7, "Vzz_axis": "towards a neighbouring C", "isotope": "14N", "quadrupole_coupling_size_MHz": 1.38, "highest_NQR_line_MHz": 1.28}}}, "ground_state": {"method": "r²SCAN+rVV10", "program": "dft", "energy_above_hull_meV_per_atom": 135, "magnetic_order": "none"}, "notes_on_the_results": {"notes": ["By Löwdin's projections, N's p orbital along the axis of Vzz holds 1.26 electrons, and the two across it 1.42 each on average. These counts move charge from anions to cations, so they compare only between sites with like neighbours, and to about 0.03 electron. In our tests an imbalance of under 0.2 electron followed the gradient poorly.", "Where the asymmetry is near 1, Vzz's sign and axis say little.", "The remaining notes are on the crystal's structure and ground state.", "Its volume ends 6% smaller than in the measured structure from which it began. The calculation leaves out thermal and zero-point expansion."]}, "run_times": {"this_property": ["r²SCAN+rVV10 single point with electric field gradients (58 atoms, 80 k-points): 24 s on 16 vCPUs (Intel Xeon).", "r²SCAN+rVV10 single point (58 atoms, 80 k-points): 46 s on 16 vCPUs (Intel Xeon).", "Together these used 19 vCPU-minutes."]}}